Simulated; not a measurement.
{"formula": "MnSe2", "space_group": "R-3m", "property": "relaxed structure and formation energy", "method": {"name": "r²SCAN+rVV10", "program": "dft", "known_error": "On layered crystals in our tests, it missed measured formation enthalpies by 0.08 eV per atom and volumes by 1.9% on average. Its competing phases and elements may have used any of our builds. Put on one zero, their energies agreed within 0.13 meV per atom in nine of ten, but about one magnetic run in fifty ended in another state."}, "notes": ["The hull is built from a list of measured and predicted phases of these elements, in the same method. Most of those were relaxed by a learned potential and then loosely by DFT, which in a few left the potential's cell as it was.", "In our tests the cohesive energies of 22 transition metals missed by 0.4 eV per atom on average, and a compound carries its elements' errors in proportion.", "The states at the Fermi level are averaged over about 0.1 eV.", "The formation energy is relative to antiferromagnetic δ-Mn (lower in r²SCAN+rVV10 than its usual form) and trigonal Se.", "Without a U, r²SCAN+rVV10 can turn an insulating sulfide or selenide with moments into a metal, as r²SCAN did GaV₄S₈ in our tests, though most such metals had no gap in HSE06 either.", "r²SCAN+rVV10 can give a metal moments that are too large, or that the real one lacks, and can choose the wrong order.", "r²SCAN's large moments on Mn made several metals' volumes over 5% too large in our tests."], "values": {"formation_energy_eV_per_atom": -0.679, "energy_above_hull_meV_per_atom": 6, "cohesive_energy_eV_per_atom": 3.63, "band_gap_eV": 0.0, "states_at_fermi_level_per_eV_per_atom": 0.25, "unenhanced_sommerfeld_coefficient_mJ_per_K2_per_mol_of_atoms": 0.58, "density_g_per_cm3": 5.48, "volume_Å3_per_atom": 21.49, "magnetic_order": "ferromagnetic", "kind_of_order_is_decided_in_this_method": true, "net_moment_μB_per_formula_unit": 3.0, "dimensions_of_bonding": 2, "is_polar": false, "nearest_neighbours_Å": {"Mn–Se": 2.48}, "neighbours": {"Mn": "6 Se at 2.48 Å [MnSe₆ octahedron]", "Se": "3 Mn at 2.48 Å"}, "shortest_distances_of_other_pairs_Å": {"Mn–Mn": 3.54}, "lowest_mixture_of_other_formulas": [{"formula": "Mn2Se3", "space_group": "C2/m", "share_of_atoms": 0.833, "formation_energy_eV_per_atom": -0.777, "structure_is_from": "Alexandria"}, {"formula": "Se", "share_of_atoms": 0.167}], "energy_above_that_mixture_meV_per_atom": -31}, "measured": ["Measured on MnSe2 (Pa-3): formation enthalpy -40 kcal/mol.", "Measured on MnSe2 (Pa-3): formation enthalpy -180.5 kJ/mol (298 K).", "Measured on MnSe2 (P-3m1): saturation moment per atom 1.3 μB (monolayer, film, approximate, MBE-grown on GaSe-seeded GaAs).", "Measured on MnSe2 (Pa-3): volume 22.02 Å³/atom (diffraction)."], "structure": {"cell": {"a": 3.541, "c": 17.81}, "sites": [["Mn", "3a", 0, 0, 0], ["Se", "6c", 0, 0, 0.2545]], "relaxed_in": "r²SCAN+rVV10", "before_relaxation": {"source": "a calculated one from the Alexandria database", "space_group": "P-1", "cell": {"a": 6.389, "b": 6.507, "c": 7.512, "alpha": 71.85, "beta": 77.88, "gamma": 60.89}, "sites": [["Mn", "2i", 0.0078, 0.2941, 0.0036], ["Mn", "2i", 0.4346, 0.3124, 0.0092], ["Se", "2i", 0.1247, 0.3613, 0.2473], ["Se", "2i", 0.1648, 0.8551, 0.1668], ["Se", "2i", 0.3395, 0.6686, 0.7782], ["Se", "2i", 0.3674, 0.1258, 0.8123]]}}, "notes_on_the_results": {"notes": ["DFT reaches this structure both by itself and after a learned potential has taken the relaxation's first steps. No distortion of lower symmetry was looked for, except any that an order of spins or orbitals brings, so the crystal may be unstable against one.", "The crystal's relaxation began in space group P-1 with 12 atoms in the primitive cell, and ended within 0.03 Å of the higher symmetry of space group R-3m.", "Through its 6 Se, Mn shares edges with 6 Mn.", "The strongest bonds, judged by their lengths, form layers, and the shortest contact between those is Se–Se at 3.74 Å.", "The crystal lies 6 meV per atom above another structure of this formula, one built by analogy with a form of VSe₂, in space group P-3m1. That structure has a formation energy of −0.685 eV per atom and 20.9 Å³ per atom, and is listed with 3 atoms in its primitive cell. On its own mesh of k-points, that structure's gap is zero in r²SCAN+rVV10 (a full calculation may find another magnetic order, and a gap that differs by about 1 eV).", "Another structure of this formula, a measured one (COD 1010097) in space group Pa-3, lies 44 meV per atom above the crystal.", "It has no gap, as the valence and conduction bands overlap, by at least 0.51 eV."]}, "run_times": {"relaxation_and_ground_state": ["The learned potential PET-OMat, first guess at the structure, which DFT may not use (12 atoms): 8 s on 4 vCPUs (Intel Xeon).", "r²SCAN+rVV10 single point, 27 runs (spin-polarised): from 15 s (12 atoms, 210 k-points, light settings) to 80 s (48 atoms, 60 k-points, light settings) on 16 vCPUs (Intel Xeon), summing to 16 min.", "r²SCAN+rVV10 relaxation, 16 runs (spin-polarised): from 19 s (12 atoms, 64 k-points, 2 steps) to 4.0 min (24 atoms, 90 k-points, 9 steps) on 16 vCPUs (Intel Xeon), summing to 31 min.", "r²SCAN+rVV10 single point with band energies, 6 runs (3 atoms, 3,420 k-points, spin-polarised): from 33 s (bands at 879 k-points) to 54 s (bands at 15 k-points) on 16 vCPUs (Intel Xeon), summing to 4.1 min.", "Together these used 14 vCPU-hours."]}}